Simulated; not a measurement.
{"reaction": "Si2H6 + HF → SiH2(SiH3)F + H2", "what": "Exchange of H in disilane with HF, in the gas", "ligands": {"SiH3": "silyl"}, "about": "Each species is calculated as one uncharged molecule in vacuum, in its lowest form found, whatever its form in a real solid, liquid or vapour. Molecules are chosen to fill series, and some have never been made.", "series": ["Exchange of H in SiH3Z with HF, in the gas", "Exchange of H in SiH3(SiH3) with a co-reactant, in the gas"], "method": {"program": "The DFT code, in Gaussian basis sets, with all electrons and scalar relativity (X2C).", "structures": "Shapes, conformers and spins were searched with the learned potential OrbMol-v2. The lowest few of each spin were then relaxed in PBE0-D3(BJ), which also gave the harmonic vibrations. That used x2c-TZVPPall on C and H, and the energies' basis on other atoms.", "energies": "Single points on those structures, each with a search for lower electronic states, in x2c-TZVPPall (quadruple zeta from K on) with added diffuse functions, and with no counterpoise correction. Open shells are unrestricted, and so is a singlet where that lowers it. Each species has the spin that is lowest in ωB97M-V, which is the main method. ωB97M(2) is a double hybrid.", "CCSD(T)": "On restricted Hartree–Fock orbitals, in x2c-TZVPPall, plus MP2's change on going to x2c-QZVPPall with added diffuse functions. Hf to Hg instead have cc-pwCVTZ-PP and cc-pwCVQZ-PP, with core potentials. The valence is correlated, with any shells just under it, and the rest is frozen. It isn't extrapolated to a complete basis.", "thermal_terms": "An ideal gas at 1 bar, of rigid rotors with PBE0-D3(BJ)'s unscaled harmonic vibrations. The entropy of modes under about 100 cm⁻¹ is damped by Grimme's formula. Only one conformer counts, so entropies and free energies of floppy molecules are rough. All the methods share these terms, and the spin–orbit shift.", "charges_and_bond_orders": "Intrinsic charges and spin populations come from the DFT code's own form of intrinsic atomic orbitals, and bond orders are Wiberg–Mayer indices in similar orbitals.", "spin_orbit_coupling": "Only degenerate radicals' first-order lowering is counted, from their PBE0 orbitals, or for a free atom from the DFT code's built-in PBE atom."}, "check_against_measurements": "On 30 measured exchange enthalpies (nearly all the mean, per ligand, of replacing all of a centre's halides, methyls or hydrides with HF or water), ωB97M-V is off by a mean of 5 kJ/mol (11%), and passes the marks that were set beforehand. Its changes between like molecules are 19% off, and 58 of the 58 clear ones have the right sign. The other methods' mean errors are PBE0-D3(BJ) 15% on 32, r²SCAN-D4 10% on 32, ωB97M(2) 9.7%, CCSD(T) 7.6%. Cases that the two ωB97M functionals were probably fitted to don't count for those.", "check_of_the_search": "Of 139 random reactions that were searched again, with 2.5 times the effort and other random starts, 0 of 263 species and 2 of 32 saddles came out over 4 kJ/mol lower. The largest fall in a barrier was 41 kJ/mol (13%). The reaction enthalpies moved by a mean of 0.1 kJ/mol (0.04%). That leaves out 1 whose repeat hadn't ended.", "products_less_reactants": {"enthalpy_at_298_K_kJ_per_mol": {"ωB97M-V": -103.5, "PBE0-D3(BJ)": -93.2, "r²SCAN-D4": -107.5, "ωB97M(2)": -102.2, "CCSD(T)": -103.6}, "agreement": "The 5 values agree on its sign. They span 14 kJ/mol, or 14% of ωB97M-V's.", "its_parts_kJ_per_mol": {"ωB97M-V electronic energy": -94.8, "spin–orbit shift": 0.0, "PBE0-D3(BJ) zero-point energy": -10.1, "heating to 298 K": 1.5}, "PBE0-D3(BJ)_entropy_at_298_K_J_per_mol_K": -7, "ωB97M-V_Gibbs_energy_at_1_bar_kJ_per_mol": {"298 K": -101, "500 K": -100, "700 K": -99}, "D3(BJ)_dispersion's_part_of_PBE0's_value_kJ_per_mol": -0.3}, "barrier": {"path": "One step, in the reactant's spin, in which one molecule of the co-reactant binds to the centre, and passes a hydrogen to the leaving ligand's donor atom. No other mechanism was searched, and one may be faster. Any complex of the two reactants isn't calculated here. Where a Lewis acid meets a base such as NH3 or H2O, the barrier from their complex can be higher by 100 kJ/mol or more.", "search": "It's the lowest found in 16 tries with the learned potential OrbMol-v2, refined in PBE0-D3(BJ). It was followed downhill to both sides in PBE0-D3(BJ) too.", "check_against_measurements": "This kind of step is unchecked, as the check had no such case. A check on 9 measured activation energies (of β-hydride elimination from alkyls of B, Al and Ga, and of the decay of SiH4, Si2H6 and GeH4) missed its marks, as only 5 gave a saddle in PBE0. With ωB97M-V added for such saddles, 9 of the same cases give one, and ωB97M-V is off by a mean of 10 kJ/mol (6.3%), and most on Si2H6, whose saddle lies under its products. Its changes between like molecules are 83% off, and too few are clear for a verdict.", "from_the_separate_reactants_to_the_saddle_without_tunnelling": {"enthalpy_at_298_K_kJ_per_mol": {"ωB97M-V": 128.2, "PBE0-D3(BJ)": 123.9, "r²SCAN-D4": 113.2, "ωB97M(2)": 135.5, "CCSD(T)": 141.9}, "agreement": "The 5 values agree on its sign. They span 29 kJ/mol, or 22% of ωB97M-V's.", "its_parts_kJ_per_mol": {"ωB97M-V electronic energy": 133.5, "spin–orbit shift": 0.0, "PBE0-D3(BJ) zero-point energy": -0.1, "heating to 298 K": -5.2}, "PBE0-D3(BJ)_entropy_at_298_K_J_per_mol_K": -117, "ωB97M-V_Gibbs_energy_at_1_bar_kJ_per_mol": {"298 K": 163, "500 K": 188, "700 K": 213}, "D3(BJ)_dispersion's_part_of_PBE0's_value_kJ_per_mol": -4.0}, "saddle_in_PBE0-D3(BJ)": {"imaginary_wavenumber_cm⁻¹": 1114, "breaking": [{"bond": "F–H", "length_Å": 1.232, "order": 0.28}, {"bond": "Si–H", "length_Å": 1.702, "order": 0.42}], "forming": [{"bond": "H–H", "length_Å": 0.953, "order": 0.42}, {"bond": "Si–F", "length_Å": 1.973, "order": 0.25}], "moving_hydrogen's_intrinsic_charge_e": 0.3, "centre's_intrinsic_charge_e": 0.62, "atoms_Å": "Si 0.000 0.000 0.000; H -0.533 -0.631 -1.255; H 1.194 0.736 -0.464; H -1.432 0.909 -0.129; Si 0.180 -1.761 1.523; H 0.657 -2.976 0.810; H 1.109 -1.428 2.630; H -1.172 -2.035 2.077; F -0.164 1.253 1.515; H -1.069 1.264 0.678"}}, "rates": {"method": "Transition-state theory for this one path, with no tunnelling or recrossing, for a free precursor molecule in 100 Pa of the co-reactant. It's capped where the step or its reverse would outrun the collisions of hard spheres 5 Å across. Where the two bind by over about 90 kJ/mol, most of the precursor can be held as their complex, and reacts more slowly than this. It's the forward rate alone, in the high-pressure limit, so a small molecule at a reactor's pressure can be far slower, and a surface far faster. The rates aren't checked against measurements, and an error of 10 kJ/mol changes one 8-fold at 300 °C. The methods share their entropies, whose error can be tenfold too, and isn't in the spread.", "200 °C": {"log10_of_the_rate_per_s": {"ωB97M-V": -10.4, "PBE0-D3(BJ)": -9.9, "r²SCAN-D4": -8.7, "ωB97M(2)": -11.2, "CCSD(T)": -11.9}, "spread_across_methods_in_powers_of_ten": 3.2, "in_ωB97M-V": {"set_by": "the saddle", "ΔH_kJ_per_mol": 127, "log10_of_the_prefactor_of_exp(−ΔH/RT)_per_s": 3.6}}, "300 °C": {"log10_of_the_rate_per_s": {"ωB97M-V": -7.9, "PBE0-D3(BJ)": -7.5, "r²SCAN-D4": -6.5, "ωB97M(2)": -8.5, "CCSD(T)": -9.1}, "spread_across_methods_in_powers_of_ten": 2.6, "in_ωB97M-V": {"set_by": "the saddle", "ΔH_kJ_per_mol": 127, "log10_of_the_prefactor_of_exp(−ΔH/RT)_per_s": 3.7}}, "400 °C": {"log10_of_the_rate_per_s": {"ωB97M-V": -6.1, "PBE0-D3(BJ)": -5.8, "r²SCAN-D4": -5.0, "ωB97M(2)": -6.7, "CCSD(T)": -7.2}, "spread_across_methods_in_powers_of_ten": 2.2, "in_ωB97M-V": {"set_by": "the saddle", "ΔH_kJ_per_mol": 127, "log10_of_the_prefactor_of_exp(−ΔH/RT)_per_s": 3.7}}}, "species": [{"species": "Si2H6", "name": "disilane", "formula": "H6Si2", "spin": "singlet", "starts_relaxed": {"by the learned potential": 16, "by DFT, until clearly higher": 4}, "in_PBE0-D3(BJ)": {"bonds_to_the_centre": [{"ligand": "H", "count": 3, "distances_Å": {"Si–H": 1.487}, "bond_order": 0.97, "relaxed_force_constant_N_per_m": 280, "ligand's_intrinsic_charge_e": -0.1}, {"ligand": "SiH3", "count": 1, "distances_Å": {"Si–Si": 2.338}, "bond_order": 1.01, "relaxed_force_constant_N_per_m": 170, "ligand's_intrinsic_charge_e": 0.0}], "angles_degrees": {"H–Si–H": [109], "H–Si–Si": [110]}, "centre's_charge_e": {"intrinsic": 0.3}, "dipole_moment_D": 0.0, "highest_filled_level_eV": -8.38, "orbital_gap_eV": 8.18, "zero_point_energy_kJ_per_mol": 127.6, "entropy_at_298_K_J_per_mol_K": 274, "strongest_harmonic_infrared_bands_[cm⁻¹,km/mol]": [[362, 36], [834, 469], [945, 149], [2204, 104], [2224, 351]], "atoms_Å": "Si 0.000 0.000 0.000; H 0.661 -0.787 -1.074; H -1.338 0.432 -0.483; H -0.184 -0.876 1.187; Si 1.300 1.860 0.560; H 1.485 2.737 -0.627; H 2.638 1.428 1.043; H 0.639 2.648 1.634"}}, {"species": "HF", "name": "hydrogen fluoride", "formula": "HF", "smiles": "F", "spin": "singlet"}, {"species": "SiH2(SiH3)F", "name": "fluoro(silyl)silane", "formula": "H5FSi2", "spin": "singlet", "starts_relaxed": {"by the learned potential": 16, "by DFT, until clearly higher": 3}, "in_PBE0-D3(BJ)": {"bonds_to_the_centre": [{"ligand": "H", "count": 2, "distances_Å": {"Si–H": 1.485}, "bond_order": 0.93, "relaxed_force_constant_N_per_m": 281, "ligand's_intrinsic_charge_e": -0.14}, {"ligand": "SiH3", "count": 1, "distances_Å": {"Si–Si": 2.342}, "bond_order": 0.97, "relaxed_force_constant_N_per_m": 169, "ligand's_intrinsic_charge_e": -0.02}, {"ligand": "F", "count": 1, "distances_Å": {"Si–F": 1.608}, "bond_order": 0.65, "relaxed_force_constant_N_per_m": 494, "ligand's_intrinsic_charge_e": -0.56}], "angles_degrees": {"F–Si–H": [108], "F–Si–Si": [110], "H–Si–H": [109], "H–Si–Si": [111]}, "centre's_charge_e": {"intrinsic": 0.86}, "dipole_moment_D": 1.29, "highest_filled_level_eV": -8.41, "orbital_gap_eV": 7.62, "zero_point_energy_kJ_per_mol": 115.9, "entropy_at_298_K_J_per_mol_K": 310, "strongest_harmonic_infrared_bands_[cm⁻¹,km/mol]": [[834, 442], [935, 79], [952, 92], [2220, 160], [2230, 171]], "atoms_Å": "Si 0.000 0.000 0.000; H 0.358 -1.122 -0.905; H -0.987 0.874 -0.684; Si -0.828 -0.783 2.045; H -2.057 -1.578 1.774; H 0.171 -1.652 2.719; H -1.174 0.352 2.939; F 1.330 0.869 0.248"}}, {"species": "H2", "name": "hydrogen", "formula": "H2", "smiles": "[H][H]", "spin": "singlet"}], "run_times": ["search over shapes, conformers and spins, with the learned potential OrbMol-v2, 4 runs (2 to 8 atoms): 10 to 17 s each on 4 vCPUs (AMD EPYC).", "PBE0-D3(BJ) relaxations and vibrations, in the DFT code, 4 runs (2 to 8 atoms): 3 to 31 s each on 4 vCPUs (AMD EPYC).", "single points in four functionals, with PBE0's charges and bond orders, in the DFT code, 5 runs (2 to 10 atoms): 9 to 24 s each on 4 vCPUs (AMD EPYC).", "CCSD(T) in a triple-zeta basis, and MP2 in a quadruple-zeta one, in the DFT code, 3 runs (8 to 10 atoms): 7 to 11 s each on 8 vCPUs (AMD EPYC).", "CCSD(T) in a triple-zeta basis, and MP2 in a quadruple-zeta one, in the DFT code, 2 runs (2 atoms): 3 s each on 4 vCPUs (AMD EPYC).", "search for the saddle point, with the learned potential OrbMol-v2 (10 atoms): 82 s on 4 vCPUs (AMD EPYC).", "PBE0-D3(BJ) saddle search and vibrations, in the DFT code (10 atoms): 59 s on 4 vCPUs (AMD EPYC)."]}